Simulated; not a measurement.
{"formula": "MgRuSi4", "space_group": "I4/mcm", "property": "plasma frequency and Fermi velocity", "method": {"name": "r²SCAN", "program": "The DFT code and BoltzTraP2 26.3.1", "known_error": "In our tests on 28 metals, its plasma frequencies missed the measured ones by 13% in the median and were mostly too high, most of all in the magnets Fe and FeSn, at 1.7 and 2.6 times the measured."}, "notes": ["BoltzTraP2 interpolated the bands from 728 irreducible k-points. The sums over the Fermi surface are at 300 K, without spin–orbit coupling. The plasma frequency is Drude's, unscreened. All electrons are taken to have one mean free path λ, which isn't calculated. Correlations that make electrons heavier are left out."], "caution": "Some of these results are doubtful; see the notes after them.", "values": {"plasma_frequency_eV": 3.29, "rms_fermi_velocity_1e5_m_per_s": 7.3, "resistivity_times_mean_free_path_1e-16_ohm_m2": 35.2, "lowest_plasma_frequency_eV": 1.5, "highest_plasma_frequency_eV": 5.29, "resistivity_times_mean_free_path_along_best_axis_1e-16_ohm_m2": 14.8, "resistivity_times_mean_free_path_along_worst_axis_1e-16_ohm_m2": 115}, "structure": {"cell": {"a": 5.971, "c": 10.435}, "sites": [["Mg", "4c", 0, 0, 0], ["Ru", "4a", 0, 0, 0.25], ["Si", "16l", 0.1421, 0.6421, 0.151]], "relaxed_in": "r²SCAN", "starting_structure": "a calculated one from the Alexandria database"}, "ground_state": {"method": "r²SCAN", "program": "dft", "energy_above_hull_meV_per_atom": 135, "magnetic_order": "none"}, "notes_on_the_results": {"notes": ["The plasma frequency is 1.50 eV in the ab plane and 5.29 along c, with a root mean square of 3.29. On their own k-mesh, these sums have 0.12 states per eV and atom at the Fermi level.", "The resistivity times λ is 115 × 10⁻¹⁶ Ω m² in the ab plane and 14.8 along c, with a harmonic mean of 35.2.", "Its free electrons move almost only along one direction. Such a metal often opens a gap by a Peierls distortion, which needs a larger cell or less symmetry than the relaxation allows."]}, "run_times": {"this_property": ["r²SCAN single point with band energies (12 atoms, 245 k-points, bands at 50 k-points): 11 s on 4 vCPUs (AMD EPYC).", "r²SCAN single point with band energies, 6 runs (12 atoms, 245 k-points): from 8 s (bands at 114 k-points) to 17 s (bands at 728 k-points) on 16 vCPUs, summing to 76 s.", "BoltzTraP2, band interpolation and Boltzmann transport, 4 runs (12 atoms, 3 bands): from 4 s (301 irreducible k-points) to 9 s (728 irreducible k-points) on 4 vCPUs (Intel Xeon), summing to 25 s.", "Together these used 23 vCPU-minutes."]}}